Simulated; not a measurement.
{"subject": "A step of wet etching: the W–O bond of WO₂(OH)–OWO₂OH, attacked in water by H₃PO₄, with 1 further water molecule", "context": "The cluster is a free molecule that stands for one site of WO₃, as on the metal in an oxidising bath, with no lattice to hold it. A metal starts with at most four neighbours here, fewer than it has in many solids, and so may react far more easily than its film. Its levels include its uptake of water, which is taken to be fast, so they aren't like for like with a nonmetal's. It can take up only the case's own few waters, which it shares with any second metal, so it may still have too few. The etchant is met in hot phosphoric acid. Clusters and etchants are crossed systematically, so this needn't be a workable etch, and one step's rate isn't a film's etch rate.", "cluster_smiles": "[O]=[W](=[O])([OH])[O:2][W:1](=[O])(=[O])[OH]", "etchant_smiles": "[OH:3]P(O)(O)=O", "numbered_atoms": "1 is the centre, 2 leaves it, and 3 or an atom like it attacks. Protons on N, O, S and halogens are free to move, so the names are of the starting forms.", "total_charge": 0, "method": {"search": "A learned potential (OrbMol-v2), with a correction for the solvent that we fitted to DFT, searched at random for the complexes, intermediates and saddles, with protons passing directly or by way of the other molecules. It kept only paths on which the named etchant breaks the named bond, though a water may bind the centre too, and which leave the cluster's other bonds whole. So an attack by another of the molecules, on another bond or on a capping group may be faster. It also left out structures with a further bridge to a metal, which can be much lower. Most of that search ran on a quicker network that we taught to copy the potential, which then refined the lowest. A second search tried more of the waters on each metal, and other ways of sharing them and their protons, at the minima and saddles of the likelier paths, and a third did so again at those that then seemed to decide the barrier. DFT converged those that seemed clearly lower, and ωB97M-V chose among them. B3LYP-D4 binds each of a metal's ligands about 10 kJ/mol more weakly than ωB97M-V. That, and its liking for H₃O⁺, were then allowed for in choosing those forms, the paths and the side wells. All structures are closed shells, so no path by way of radicals, or of the solid's own electrons and holes, was searched.", "structures_and_vibrations": "B3LYP-D4 in PySCF, in a C-PCM continuum of water with SMD's radii (but at least 2 Å for metals), then converged the lowest candidates, followed each saddle downhill to both its ends by relaxations in short steps, and gave the vibrations, by differences of its forces. Its basis is def2-SVP on H to F, and def2-TZVP on heavier atoms without the main groups' f functions, with diffuse functions on N, chalcogens and halogens. Every structure, vibration and energy here is from DFT or beyond. ", "energies": "Final energies are single points by PySCF, in the def2-TZVPD basis with density fitting, in SMD's continuum of water at 25 °C, with SMD18's radii for Br and I and at least 2 Å for each metal. Elements past Kr have def2's scalar-relativistic core potentials, and there is no other relativity, no spin–orbit coupling and no counterpoise correction. The second continuum is C-PCM, with 1.2 times the van der Waals radii (1.32 Å for H, and at least 2.4 Å for metals) and no surface tensions. The values in a vacuum are on the same structures. There most ions with two or more negative charges don't bind their last electrons, which only the basis holds in. CCSD(T) is a composite estimate of its basis limit in a vacuum, with ωB97M-V's solvation energy added: Hartree–Fock in quadruple zeta, MP2's correlation extrapolated from triple and quadruple zeta (both by PySCF), and Psi4's DLPNO-CCSD(T) less its local MP2 in triple zeta, with its normal cut-offs, but for a tight one on pairs and looser ones on triples. The bases are jun-cc-pV(n+d)Z for H, B to F and Al to Cl, cc-pwCVnZ for the d block, and aug-cc-pwCVnZ less its highest diffuse shell for the heavier p block, with core potentials from Cu on. The d block's outer cores and the heavier p block's d shells are correlated, and other cores are frozen. On 14 small reactions of ours, the local approximation was 0.014 eV (0.6% of their mean size) from canonical CCSD(T) on average, and at most 0.04 eV (3%), and bound every complex a little too weakly.", "charges_and_bond_orders": "Charges, Wiberg's bond orders (both in intrinsic atomic orbitals) and frontier levels are ωB97M-V's in SMD. Atoms are numbered by their lines in that point's own structure, and angles are in degrees.", "free_energies": "A free energy adds to each method's energy the zero-point and thermal terms of a rigid rotor and harmonic oscillator, with Grimme's free-rotor entropy for soft modes, at 1 mol/L. Each state is the lowest arrangement that was found for it, with no symmetry number or entropy of conformers, so values are for one bond. Changes of conformer and of hydrogen bonds, the moves of protons away from an intermediate's centre or within the reactants' and products' complexes, and a metal's uptake of water are all taken to be fast.", "barriers_and_rates": "The barrier is the largest rise in free energy along the path, from the separate reactants, their complex, or any intermediate that is reached before that rise's top. B3LYP-D4, with estimated thermal terms, judges which minima off the path are so reached. But where such a minimum seemed deep enough to raise the barrier, and its way in lay within about 30 kJ/mol of that top, ωB97M-V at 25 °C settles it for all methods. Every method's barrier is along the path that is lowest by ωB97M-V, which needn't be its own lowest. Rates are Eyring's, with no tunnelling or recrossing. The continuum is that of pure water at 25 °C at every temperature, which is a rough stand-in for a hot or concentrated bath, and its own entropy is counted in the energy. Bringing molecules together costs a gas's entropy here, so a barrier from the separate reactants probably grows too fast with temperature, by roughly 15 kJ/mol in 100 K, and these rates give no reliable activation energy."}, "known_errors": "These calculations missed their check against measurements, in every method. On 31 measured rates of molecules in water, ωB97M-V's barriers are 13 kJ/mol (17%) off on average, which is over a hundredfold in rate. It orders 49 of 53 clearly different pairs of molecules' rates rightly, but its differences are about as far off as the measured ones are large. Against 19 etch rates of Si, Ge and their compounds, each taken as one site's barrier, it's 27 kJ/mol (30%) off, and orders only 16 of 21 clear pairs rightly, so it doesn't predict selectivities. Its 22 activation energies are 30 kJ/mol (51%) too low on average. No molecule tested an oxidation, fluoride's attack on Si, or any bond of Si or Ge but Si–O, and nothing tested HfO₂, ZrO₂, a low-k film or any III–V compound but AlN. For metals, ωB97M-V's barriers are 15 kJ/mol (29%) too low on average for eight exchanges on dissolved Al and Ga. Against nine etch rates of metals' oxides they are 44 (54%) too low, and order only 8 of 14 clear pairs rightly. In our own tests, three new searches in place of the one, with an earlier and less thorough way of following them up, moved 102 barriers by 4 kJ/mol (6%) on average, 13 of them by over 10, and by at most 26. Converging and vibrating the structures again in a triple-zeta basis on every atom moved 21 smaller cases' barriers by 1.2 kJ/mol (1.4%) on average, and by at most 4. The forces leave out the grid's response. Adding it, on a finer grid, moved 34 structures' free energies by 0.3 kJ/mol on average (0.4% of a typical barrier), and by at most 3.", "separate_reactants": {"about": "The zero of every level is the cluster alone at 1 mol/L, and the etchant together with its waters at 1 mol/L, each in the continuum. Its metal has taken up no more water there, so the other levels include any that it then binds.", "cluster": {"centre": "W6", "centre's_charge": 2.16, "centre's_neighbours": [{"atoms": "W6–O5", "group": "O(W), which leaves", "length_ang": 1.892, "bond_order": 0.8, "charge": -0.81, "hydrogen_bonds_accepted": 0}, {"atoms": "W6–O7", "group": "OH", "length_ang": 1.877, "bond_order": 0.91, "charge": -0.78, "hydrogen_bonds_accepted": 0, "angle_from_the_leaving_atom": 113}, {"atoms": "W6–O8", "group": "O", "length_ang": 1.726, "bond_order": 1.68, "charge": -0.71, "hydrogen_bonds_accepted": 0, "angle_from_the_leaving_atom": 110}, {"atoms": "W6–O9", "group": "O", "length_ang": 1.725, "bond_order": 1.69, "charge": -0.71, "hydrogen_bonds_accepted": 0, "angle_from_the_leaving_atom": 109}], "highest_filled_eV": -11.31, "lowest_empty_eV": 0.129, "imaginary_modes_counted_as_real_per_cm": ["20i"]}, "etchant_with_its_waters": {"molecules": "H₃PO₄ + H₂O", "highest_filled_eV": -11.222}}, "mechanism": "binding first: the metal takes a new group, beside its waters or in place of one, and the bond breaks afterwards", "lowest_path_found": [{"point": "the reactants' complex", "molecules": "W₂H₄O₈ + H₃PO₄", "free_energy_at_25_C_kJ_per_mol": {"ωB97M-V": -10.1, "PBE0-D3(BJ)": -17.4, "r²SCAN-D4": -20.9, "LC-ωPBE-D3(BJ)": -14.6, "ωB97M-V in C-PCM": -15.7}, "energy_without_thermal_terms_by_ωB97M-V_kJ_per_mol": -83.2, "centre": "W6", "centre's_charge": 2.15, "centre's_neighbours": [{"atoms": "W6–O5", "group": "O(W), which leaves", "length_ang": 1.862, "bond_order": 0.91, "charge": -0.82, "hydrogen_bonds_accepted": 0}, {"atoms": "W6–O7", "group": "O", "length_ang": 1.748, "bond_order": 1.52, "charge": -0.75, "hydrogen_bonds_accepted": 1, "angle_from_the_leaving_atom": 109}, {"atoms": "W6–O8", "group": "O", "length_ang": 1.729, "bond_order": 1.68, "charge": -0.71, "hydrogen_bonds_accepted": 0, "angle_from_the_leaving_atom": 110}, {"atoms": "W6–O9", "group": "OH", "length_ang": 1.866, "bond_order": 0.95, "charge": -0.78, "hydrogen_bonds_accepted": 0, "angle_from_the_leaving_atom": 111}]}, {"point": "saddle 1", "what": "Between the two ends of its descents, W6–O13 forms.", "unstable_mode_per_cm": "57i", "that_mode_mostly_changes": ["W6–O13"], "free_energy_at_25_C_kJ_per_mol": {"ωB97M-V": -9.9, "PBE0-D3(BJ)": -13.2, "r²SCAN-D4": -19.3, "LC-ωPBE-D3(BJ)": -13.6, "ωB97M-V in C-PCM": -31.9}, "energy_without_thermal_terms_by_ωB97M-V_kJ_per_mol": -84.4, "centre": "W6", "centre's_charge": 2.14, "centre's_neighbours": [{"atoms": "W6–O5", "group": "O(W), which leaves", "length_ang": 1.861, "bond_order": 0.91, "charge": -0.82, "hydrogen_bonds_accepted": 0}, {"atoms": "W6–O7", "group": "O", "length_ang": 1.75, "bond_order": 1.51, "charge": -0.74, "hydrogen_bonds_accepted": 1, "angle_from_the_leaving_atom": 111}, {"atoms": "W6–O8", "group": "O", "length_ang": 1.723, "bond_order": 1.72, "charge": -0.68, "hydrogen_bonds_accepted": 0, "angle_from_the_leaving_atom": 106}, {"atoms": "W6–O9", "group": "OH", "length_ang": 1.886, "bond_order": 0.89, "charge": -0.78, "hydrogen_bonds_accepted": 0, "angle_from_the_leaving_atom": 116}, {"atoms": "W6–O13", "group": "O(P)", "length_ang": 2.887, "bond_order": 0.06, "charge": -1.01, "hydrogen_bonds_accepted": 1, "angle_from_the_leaving_atom": 79}]}, {"point": "intermediate 1", "what": "an intermediate with the bond whole, and a new group other than water on the metal", "molecules": "W₂H₇PO₁₂", "free_energy_at_25_C_kJ_per_mol": {"ωB97M-V": -28.8, "PBE0-D3(BJ)": -28.1, "r²SCAN-D4": -38.7, "LC-ωPBE-D3(BJ)": -35.0, "ωB97M-V in C-PCM": -42.2}, "energy_without_thermal_terms_by_ωB97M-V_kJ_per_mol": -104.9, "centre": "W6", "centre's_charge": 2.14, "centre's_neighbours": [{"atoms": "W6–O5", "group": "O(W), which leaves", "length_ang": 1.967, "bond_order": 0.66, "charge": -0.8, "hydrogen_bonds_accepted": 0}, {"atoms": "W6–O7", "group": "O", "length_ang": 1.703, "bond_order": 1.87, "charge": -0.56, "hydrogen_bonds_accepted": 0, "angle_from_the_leaving_atom": 100}, {"atoms": "W6–O8", "group": "OH", "length_ang": 1.887, "bond_order": 0.94, "charge": -0.74, "hydrogen_bonds_accepted": 0, "angle_from_the_leaving_atom": 89}, {"atoms": "W6–O9", "group": "OH", "length_ang": 1.895, "bond_order": 0.91, "charge": -0.75, "hydrogen_bonds_accepted": 0, "angle_from_the_leaving_atom": 160}, {"atoms": "W6–O14", "group": "O(P)", "length_ang": 2.006, "bond_order": 0.56, "charge": -0.93, "hydrogen_bonds_accepted": 0, "angle_from_the_leaving_atom": 83}, {"atoms": "W6–O15", "group": "OH₂", "length_ang": 2.421, "bond_order": 0.18, "charge": -0.71, "hydrogen_bonds_accepted": 1, "angle_from_the_leaving_atom": 82}]}, {"point": "saddle 2", "what": "Between the two ends of its descents, W6–O10 forms.", "unstable_mode_per_cm": "72i", "that_mode_mostly_changes": ["W6–O10"], "free_energy_at_25_C_kJ_per_mol": {"ωB97M-V": -15.9, "PBE0-D3(BJ)": -8.1, "r²SCAN-D4": -19.3, "LC-ωPBE-D3(BJ)": -18.6, "ωB97M-V in C-PCM": -43.5}, "energy_without_thermal_terms_by_ωB97M-V_kJ_per_mol": -96.9, "centre": "W6", "centre's_charge": 2.07, "centre's_neighbours": [{"atoms": "W6–O5", "group": "O(W), which leaves", "length_ang": 1.895, "bond_order": 0.81, "charge": -0.78, "hydrogen_bonds_accepted": 0}, {"atoms": "W6–O7", "group": "O", "length_ang": 1.732, "bond_order": 1.67, "charge": -0.7, "hydrogen_bonds_accepted": 0, "angle_from_the_leaving_atom": 101}, {"atoms": "W6–O8", "group": "O", "length_ang": 1.721, "bond_order": 1.75, "charge": -0.65, "hydrogen_bonds_accepted": 0, "angle_from_the_leaving_atom": 101}, {"atoms": "W6–O9", "group": "OH₂", "length_ang": 2.187, "bond_order": 0.33, "charge": -0.68, "hydrogen_bonds_accepted": 0, "angle_from_the_leaving_atom": 162}, {"atoms": "W6–O10", "group": "O(P)", "length_ang": 2.644, "bond_order": 0.11, "charge": -1.03, "hydrogen_bonds_accepted": 1, "angle_from_the_leaving_atom": 85}, {"atoms": "W6–O14", "group": "O(P)", "length_ang": 2.075, "bond_order": 0.47, "charge": -0.97, "hydrogen_bonds_accepted": 0, "angle_from_the_leaving_atom": 90}]}, {"point": "intermediate 2", "what": "an intermediate with the bond whole, and a new group other than water on the metal", "molecules": "W₂H₇PO₁₂", "free_energy_at_25_C_kJ_per_mol": {"ωB97M-V": -22.4, "PBE0-D3(BJ)": -12.7, "r²SCAN-D4": -24.8, "LC-ωPBE-D3(BJ)": -24.5, "ωB97M-V in C-PCM": -51.8}, "energy_without_thermal_terms_by_ωB97M-V_kJ_per_mol": -100.7, "centre": "W6", "centre's_charge": 2.05, "centre's_neighbours": [{"atoms": "W6–O5", "group": "O(W), which leaves", "length_ang": 1.897, "bond_order": 0.81, "charge": -0.78, "hydrogen_bonds_accepted": 0}, {"atoms": "W6–O7", "group": "O", "length_ang": 1.725, "bond_order": 1.73, "charge": -0.66, "hydrogen_bonds_accepted": 0, "angle_from_the_leaving_atom": 101}, {"atoms": "W6–O8", "group": "O", "length_ang": 1.732, "bond_order": 1.68, "charge": -0.69, "hydrogen_bonds_accepted": 0, "angle_from_the_leaving_atom": 102}, {"atoms": "W6–O9", "group": "OH₂", "length_ang": 2.194, "bond_order": 0.32, "charge": -0.69, "hydrogen_bonds_accepted": 0, "angle_from_the_leaving_atom": 163}, {"atoms": "W6–O10", "group": "O(P)", "length_ang": 2.131, "bond_order": 0.4, "charge": -0.99, "hydrogen_bonds_accepted": 0, "angle_from_the_leaving_atom": 91}, {"atoms": "W6–O14", "group": "O(P)", "length_ang": 2.408, "bond_order": 0.19, "charge": -1.02, "hydrogen_bonds_accepted": 1, "angle_from_the_leaving_atom": 86}]}, {"point": "saddle 3", "what": "Between the two ends of its descents, W6–O5 breaks.", "unstable_mode_per_cm": "60i", "that_mode_mostly_changes": ["O5–W6"], "free_energy_at_25_C_kJ_per_mol": {"ωB97M-V": 5.7, "PBE0-D3(BJ)": 7.4, "r²SCAN-D4": -3.2, "LC-ωPBE-D3(BJ)": 3.3, "ωB97M-V in C-PCM": -24.0}, "energy_without_thermal_terms_by_ωB97M-V_kJ_per_mol": -61.0, "centre": "W6", "centre's_charge": 2.09, "centre's_neighbours": [{"atoms": "W6–O5", "group": "O(W), which leaves", "length_ang": 3.156, "bond_order": 0, "charge": -0.66, "hydrogen_bonds_accepted": 0}, {"atoms": "W6–O7", "group": "O", "length_ang": 1.715, "bond_order": 1.77, "charge": -0.64, "hydrogen_bonds_accepted": 0, "angle_from_the_leaving_atom": 166}, {"atoms": "W6–O8", "group": "O", "length_ang": 1.746, "bond_order": 1.56, "charge": -0.71, "hydrogen_bonds_accepted": 1, "angle_from_the_leaving_atom": 78}, {"atoms": "W6–O9", "group": "OH", "length_ang": 1.893, "bond_order": 0.88, "charge": -0.78, "hydrogen_bonds_accepted": 0, "angle_from_the_leaving_atom": 64}, {"atoms": "W6–O10", "group": "O(P)", "length_ang": 2.086, "bond_order": 0.49, "charge": -0.95, "hydrogen_bonds_accepted": 0, "angle_from_the_leaving_atom": 90}, {"atoms": "W6–O14", "group": "O(P)", "length_ang": 2.164, "bond_order": 0.38, "charge": -0.99, "hydrogen_bonds_accepted": 0, "angle_from_the_leaving_atom": 70}]}, {"point": "the products' complex", "molecules": "WH₅PO₈ + WH₂O₄", "free_energy_at_25_C_kJ_per_mol": {"ωB97M-V": 0.6, "PBE0-D3(BJ)": -7.1, "r²SCAN-D4": -8.8, "LC-ωPBE-D3(BJ)": -6.0, "ωB97M-V in C-PCM": -0.5}, "energy_without_thermal_terms_by_ωB97M-V_kJ_per_mol": -68.5, "centre": "W6", "centre's_charge": 2.14, "centre's_neighbours": [{"atoms": "W6–O5", "group": "OH(W), which leaves", "length_ang": 4.873, "bond_order": 0, "charge": -0.78, "hydrogen_bonds_accepted": 0}, {"atoms": "W6–O7", "group": "O", "length_ang": 1.742, "bond_order": 1.57, "charge": -0.7, "hydrogen_bonds_accepted": 1}, {"atoms": "W6–O8", "group": "O", "length_ang": 1.721, "bond_order": 1.75, "charge": -0.66, "hydrogen_bonds_accepted": 0}, {"atoms": "W6–O9", "group": "OH", "length_ang": 1.893, "bond_order": 0.89, "charge": -0.77, "hydrogen_bonds_accepted": 0}, {"atoms": "W6–O10", "group": "O(P)", "length_ang": 1.979, "bond_order": 0.57, "charge": -0.94, "hydrogen_bonds_accepted": 0}, {"atoms": "W6–O15", "group": "OH₂", "length_ang": 2.208, "bond_order": 0.32, "charge": -0.7, "hydrogen_bonds_accepted": 0}]}], "barrier": {"at_25_C_kJ_per_mol": {"ωB97M-V": 34.5, "PBE0-D3(BJ)": 35.5, "r²SCAN-D4": 35.5, "LC-ωPBE-D3(BJ)": 38.3, "ωB97M-V in C-PCM": 51.3}, "range_over_the_methods_kJ_per_mol": 16.8, "that_range_as_percent_of_ωB97M-V's_barrier": 49, "by_ωB97M-V_it_runs": "from intermediate 1 to saddle 3", "its_parts_by_ωB97M-V_kJ_per_mol": {"energy_in_a_vacuum": -2.1, "the_continuum": 46.0, "zero_point_energy": -7.3, "thermal_enthalpy": 0.7, "minus_T_times_entropy": -2.8}, "the_same_rise_by_the_structures'_B3LYP-D4_kJ_per_mol": 52.8}, "rates": [{"celsius": 25, "barrier_by_ωB97M-V_kJ_per_mol": 34.5, "log10_of_the_rate_per_second_with_1_mol_per_L_of_etchant": {"ωB97M-V": 6.7, "PBE0-D3(BJ)": 6.6, "r²SCAN-D4": 6.6, "LC-ωPBE-D3(BJ)": 6.1, "ωB97M-V in C-PCM": 3.8}}, {"celsius": 80, "barrier_by_ωB97M-V_kJ_per_mol": 34.3, "log10_of_the_rate_per_second_with_1_mol_per_L_of_etchant": {"ωB97M-V": 7.8, "PBE0-D3(BJ)": 7.6, "r²SCAN-D4": 7.6, "LC-ωPBE-D3(BJ)": 7.2, "ωB97M-V in C-PCM": 5.3}}, {"celsius": 160, "barrier_by_ωB97M-V_kJ_per_mol": 34.2, "log10_of_the_rate_per_second_with_1_mol_per_L_of_etchant": {"ωB97M-V": 8.8, "PBE0-D3(BJ)": 8.6, "r²SCAN-D4": 8.7, "LC-ωPBE-D3(BJ)": 8.4, "ωB97M-V in C-PCM": 6.8}}], "another_path": {"mechanism": "binding first: the metal takes a new group, beside its waters or in place of one, and the bond breaks afterwards", "points": ["the reactants' complex", "saddle 1", "intermediate 1", {"point": "saddle 4", "what": "Between the two ends of its descents, W6–O5 breaks.", "unstable_mode_per_cm": "52i", "that_mode_mostly_changes": ["O5–W6"], "free_energy_at_25_C_kJ_per_mol": {"ωB97M-V": 13.2, "PBE0-D3(BJ)": 14.3, "r²SCAN-D4": 9.1, "LC-ωPBE-D3(BJ)": 9.1, "ωB97M-V in C-PCM": 18.6}, "energy_without_thermal_terms_by_ωB97M-V_kJ_per_mol": -56.1, "centre": "W6", "centre's_charge": 2.12, "centre's_neighbours": [{"atoms": "W6–O5", "group": "O(W), which leaves", "length_ang": 3.131, "bond_order": 0.03, "charge": -0.69, "hydrogen_bonds_accepted": 0}, {"atoms": "W6–O7", "group": "O", "length_ang": 1.747, "bond_order": 1.57, "charge": -0.7, "hydrogen_bonds_accepted": 1, "angle_from_the_leaving_atom": 82}, {"atoms": "W6–O8", "group": "O", "length_ang": 1.714, "bond_order": 1.78, "charge": -0.64, "hydrogen_bonds_accepted": 0, "angle_from_the_leaving_atom": 170}, {"atoms": "W6–O9", "group": "OH", "length_ang": 1.902, "bond_order": 0.85, "charge": -0.79, "hydrogen_bonds_accepted": 0, "angle_from_the_leaving_atom": 69}, {"atoms": "W6–O14", "group": "O(P)", "length_ang": 1.954, "bond_order": 0.62, "charge": -0.92, "hydrogen_bonds_accepted": 0, "angle_from_the_leaving_atom": 79}, {"atoms": "W6–O15", "group": "OH₂", "length_ang": 2.254, "bond_order": 0.26, "charge": -0.71, "hydrogen_bonds_accepted": 0, "angle_from_the_leaving_atom": 73}]}, "the products' complex"], "barrier_at_25_C_kJ_per_mol": {"ωB97M-V": 42.0, "PBE0-D3(BJ)": 42.4, "r²SCAN-D4": 47.8, "LC-ωPBE-D3(BJ)": 44.1, "ωB97M-V in C-PCM": 70.4}}, "net_reaction": {"about": "That bond's reaction with the neutral reagent, between separate molecules in the continuum with no explicit water, each at 1 mol/L but for water, which is pure. Against eight measured equilibria, ωB97M-V's net reactions are 28 kJ/mol (109%) too favourable for the four in which HF replaces a borate's OH, and 6 (47%) off on average for the rest.", "smiles": "O=P(O)(O)O + [O]=[W](=[O])([OH])[O][W](=[O])(=[O])[OH] >> O=P(O)(O)[O][W](=[O])(=[O])[OH] + [O]=[W](=[O])([OH])[OH]", "free_energy_at_25_C_kJ_per_mol": {"ωB97M-V": 14.0, "PBE0-D3(BJ)": 14.7, "r²SCAN-D4": 15.7, "LC-ωPBE-D3(BJ)": 13.2, "CCSD(T)": 20.1, "ωB97M-V in C-PCM": 14.7}, "energy_without_thermal_terms_by_ωB97M-V_kJ_per_mol": 14.9}, "other_saddles_or_held_points": {"about": "These are the structures' own B3LYP-D4 energies, with no thermal terms, above the reactants' complex. None is on the paths above.", "list": [{"between": ["the products' complex", "an intermediate with the bond whole, and a new group other than water on the metal"], "is_a_saddle": false, "energy_kJ_per_mol": 26.4, "changing_bonds_ang": ["O–W 3.66"]}, {"between": ["intermediate 1", "a side reaction's product"], "is_a_saddle": true, "energy_kJ_per_mol": 29.0, "changing_bonds_ang": ["W–O 2.56", "O–H 1.17", "O–H 1.24"]}, {"between": ["the products' complex", "an intermediate with the bond whole, and a new group other than water on the metal"], "is_a_saddle": true, "energy_kJ_per_mol": 47.6, "changing_bonds_ang": ["O–W 3.08"]}, {"between": ["intermediate 2", "an intermediate with the bond whole, and a new group other than water on the metal"], "is_a_saddle": true, "energy_kJ_per_mol": 47.7, "changing_bonds_ang": ["O–H 1.21", "O–H 1.21"]}]}, "starts_in_the_search": 10247, "series": ["MO₂(OH)–OMO₂OH, in which what changes is the element M", "WO₂(OH)–OWO₂OH with each etchant"], "structures_ang": {"the separate cluster": ["O -0.228 2.588 -0.839", "W -0.956 1.049 -1.123", "O -0.570 0.574 -2.736", "O -2.811 1.260 -0.918", "O -0.239 -0.227 0.076", "W 1.154 -0.671 1.278", "O 2.332 -1.953 0.576", "O 2.083 0.738 1.639", "O 0.449 -1.233 2.748", "H -3.438 0.774 -1.482", "H 2.223 -2.899 0.780"], "the reactants' complex": ["O 0.592 2.304 -0.024", "W -0.110 1.843 1.507", "O 1.397 2.174 2.604", "O -1.234 3.036 2.046", "O -0.277 0.013 2.192", "W 0.152 -1.735 1.719", "O 1.688 -1.740 0.883", "O 0.270 -2.730 3.128", "O -1.144 -2.452 0.584", "O 1.545 -1.330 -1.752", "P 0.313 -0.491 -2.241", "O 0.216 -0.800 -3.780", "O -0.931 -0.774 -1.460", "O 0.687 1.022 -2.297", "O -1.801 1.003 0.331", "H 0.666 1.519 -1.420", "H -1.151 -1.984 -0.303", "H 1.630 -1.467 -0.763", "H 0.020 -1.725 -4.015", "H -1.518 0.334 -0.357", "H 1.291 2.293 3.563", "H -2.300 1.687 -0.147"], "saddle 1": ["O 0.546 2.483 -0.047", "W -0.139 1.885 1.446", "O 1.393 2.067 2.544", "O -1.225 3.045 2.117", "O -0.352 0.006 1.944", "W 0.094 -1.757 1.551", "O 1.643 -1.840 0.743", "O 0.285 -2.558 3.064", "O -1.231 -2.765 0.664", "O 1.765 -1.149 -1.783", "P 0.408 -0.428 -2.092", "O 0.039 -0.822 -3.570", "O -0.624 -0.757 -1.060", "O 0.650 1.102 -2.282", "O -1.853 1.167 0.225", "H 0.646 1.649 -1.436", "H -1.351 -2.464 -0.261", "H 1.833 -1.448 -0.824", "H -0.073 -1.776 -3.733", "H -1.533 0.421 -0.361", "H 1.302 2.096 3.512", "H -2.223 1.847 -0.363"], "intermediate 1": ["O 1.118 -0.796 2.957", "W 2.042 0.307 1.775", "O 3.686 0.455 2.306", "O 1.303 1.888 1.727", "O 1.951 -0.357 0.043", "W 0.736 -0.534 -1.494", "O 1.291 -2.011 -2.137", "O 1.855 0.618 -2.484", "O -0.785 -0.296 -2.599", "O -2.343 0.407 0.429", "P -1.720 -0.983 0.844", "O -1.383 -1.095 2.287", "O -2.847 -2.044 0.527", "O -0.523 -1.235 -0.099", "O -0.146 1.547 -0.627", "H 0.343 1.907 0.151", "H -1.510 0.319 -2.397", "H 1.866 1.581 -2.352", "H 0.125 -0.913 2.774", "H -3.169 -2.055 -0.392", "H -0.226 2.269 -1.273", "H -1.668 1.020 0.033"], "saddle 2": ["O 0.564 0.702 2.650", "W 1.883 0.904 1.522", "O 3.188 0.028 2.240", "O 2.633 2.658 1.631", "O 1.596 -0.150 -0.027", "W 0.603 -1.028 -1.381", "O 0.764 0.098 -2.687", "O 1.645 -2.344 -1.761", "O -1.064 -1.827 -2.549", "O -1.378 0.536 -0.593", "P -1.772 -0.581 0.337", "O -1.781 -0.232 1.856", "O -3.246 -1.099 0.175", "O -0.749 -1.715 0.036", "O 0.510 2.253 0.227", "H -1.411 -2.704 -2.305", "H -0.959 -1.812 -3.517", "H -0.283 1.751 -0.094", "H -0.914 0.135 2.207", "H -3.496 -1.372 -0.727", "H 0.183 3.056 0.662", "H 3.483 2.742 2.095"], "intermediate 2": ["O -1.591 -3.347 -1.214", "W -1.490 -2.120 -0.002", "O -3.158 -2.447 0.870", "O -0.143 -2.615 0.994", "O -0.996 -0.637 -1.073", "W -0.075 0.963 -1.506", "O 0.098 0.784 -3.212", "O -1.320 2.148 -1.289", "O 1.313 2.661 -1.448", "O 1.765 0.135 -0.820", "P 1.696 0.384 0.704", "O 1.813 -0.927 1.532", "O 2.951 1.157 1.243", "O 0.380 1.131 0.853", "O -1.827 -0.313 1.426", "H 0.957 3.509 -1.765", "H 2.182 2.535 -1.869", "H -3.671 -3.215 0.567", "H 1.083 -1.600 1.366", "H 3.085 2.049 0.875", "H -2.003 -0.534 2.354", "H -1.049 0.298 1.414"], "saddle 3": ["O 1.889 -0.761 -0.155", "W 1.425 0.741 -0.946", "O 2.862 1.959 -1.200", "O 0.049 0.454 -2.194", "O 0.564 1.607 0.273", "W -2.371 0.540 0.733", "O -4.020 0.338 1.161", "O -2.323 0.742 -1.000", "O -2.012 2.287 1.369", "O -1.687 -1.423 0.565", "P -0.853 -1.505 1.871", "O 0.606 -1.932 1.664", "O -1.355 -2.600 2.868", "O -1.086 -0.067 2.366", "O 2.500 -0.120 -2.884", "H -0.880 0.588 -1.852", "H -1.111 2.612 1.176", "H 1.983 -0.805 -3.340", "H 3.550 1.786 -1.863", "H -2.263 -2.489 3.204", "H 3.380 -0.508 -2.740", "H 1.154 -1.446 0.925"], "the products' complex": ["O -0.437 1.097 1.961", "W -1.122 2.351 0.936", "O -1.610 3.700 1.900", "O -2.631 1.692 0.064", "O 0.173 2.931 -0.261", "W -0.910 -1.781 -0.880", "O -2.336 -0.783 -0.821", "O -1.327 -3.429 -0.616", "O -0.596 -1.850 -2.745", "O 0.968 -1.236 -0.569", "P 2.003 -0.110 -0.319", "O 2.037 0.163 1.232", "O 1.790 1.103 -1.150", "O 3.424 -0.712 -0.631", "O -0.905 -1.513 1.312", "H -2.580 0.763 -0.311", "H -0.582 -1.025 -3.262", "H 3.647 -1.547 -0.181", "H 1.191 0.529 1.601", "H -0.794 -0.570 1.604", "H 0.822 2.250 -0.649", "H -0.225 -2.025 1.783"], "saddle 4": ["O 2.213 -0.628 0.369", "W 2.016 1.121 -0.282", "O 3.621 1.830 -0.949", "O 1.475 2.121 1.039", "O 0.783 1.084 -1.484", "W -1.162 -1.307 -0.936", "O 0.338 -2.152 -0.637", "O -2.365 -2.526 -0.880", "O -0.995 -0.981 -2.802", "O -0.579 1.232 2.568", "P -0.861 -0.300 2.312", "O -1.906 -0.801 3.222", "O 0.494 -1.085 2.531", "O -1.210 -0.404 0.796", "O -2.443 0.528 -1.207", "H 0.151 1.626 2.018", "H -0.287 -0.380 -3.097", "H 1.642 -1.326 -0.079", "H 3.831 1.812 -1.900", "H 1.212 -0.887 1.883", "H -2.967 0.608 -2.021", "H -3.000 0.815 -0.463"]}, "run_times": ["search by a learned potential (OrbMol-v2) plus a model of solvation, 7 runs (11 to 22 atoms): 87 to 1,843 s each on 16 vCPUs (AMD EPYC).", "convergence of saddles, with the descents to their ends, by B3LYP-D4 in C-PCM water, in PySCF, 15 runs (22 atoms): 500 to 2,174 s each on 16 vCPUs (AMD EPYC, Intel Xeon).", "relaxation of the lowest candidates by B3LYP-D4 in C-PCM water, in PySCF, 11 runs (22 atoms): 95 to 995 s each on 16 vCPUs (AMD EPYC, Intel Xeon).", "vibrations by B3LYP-D4 in C-PCM water, in PySCF, 16 runs (22 atoms): 545 to 1,132 s each on 32 vCPUs (AMD EPYC, Intel Xeon).", "def2-TZVPD single points in PySCF, in four functionals in SMD water, and in ωB97M-V also in C-PCM and a vacuum, 19 runs (22 atoms): 736 to 1,487 s each on 8 vCPUs (AMD EPYC, Intel Xeon).", "relaxation of the lowest candidates by B3LYP-D4 in C-PCM water, in PySCF, 2 runs (11 to 12 atoms): 328 to 675 s each on 8 vCPUs (AMD EPYC, Intel Xeon).", "vibrations by B3LYP-D4 in C-PCM water, in PySCF, 2 runs (11 to 12 atoms): 156 to 181 s each on 16 vCPUs (AMD EPYC).", "relaxation of the lowest candidates by B3LYP-D4 in C-PCM water, in PySCF, 3 runs (7 to 11 atoms): 66 to 184 s each on 4 vCPUs (AMD EPYC).", "vibrations by B3LYP-D4 in C-PCM water, in PySCF, 3 runs (7 to 11 atoms): 67 to 162 s each on 4 vCPUs (AMD EPYC).", "search by a learned potential (OrbMol-v2) plus a model of solvation, 2 runs (7 to 8 atoms): 144 to 161 s each on 4 vCPUs (AMD EPYC).", "def2-TZVPD single points in PySCF, in four functionals in SMD water, and in ωB97M-V also in C-PCM and a vacuum, 5 runs (7 to 12 atoms): 99 to 511 s each on 4 vCPUs (AMD EPYC)."]}